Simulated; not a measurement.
{"formula": "Nb12ZnSn3", "space_group": "Pmmm", "property": "Mössbauer parameters", "of": {"nucleus": "119Sn"}, "method": {"name": "r²SCAN", "program": "dft", "known_error": "In our tests its isomer shifts missed 27 measured ones by 0.12 mm/s on average, and its splittings were typically a quarter off, and too large for tin(II)."}, "notes": ["The parameters are for atoms at rest. Velocities are for the γ ray of 23.87 keV. The splitting has the sign of eQVzz, for the excited level's tabulated quadrupole moment Q of −132 mb (Stone, IAEA, INDC(NDS)-0833, 2021). A site's number counts its element's sites in the structure's order.", "The isomer shift is against CaSnO₃ or SnO₂, from the density at the nucleus by a straight line that is fitted to the measured shifts of 27 sites. How well it ranks similar crystals hasn't been tested.", "Spin–orbit coupling is left out, which can move the gradients at and beside Sn. In our tests it moved some heavy elements' by next to nothing, and Bi's in Bi₂Se₃ by over half.", "Where the asymmetry is near 1, the signs and Vzz's axis say little."], "structure": {"cell": {"a": 5.272, "b": 5.259, "c": 10.544}, "sites": [["Nb", "2i", 0.2589, 0, 0], ["Nb", "2j", 0.2441, 0, 0.5], ["Nb", "2r", 0, 0.5, 0.1194], ["Nb", "2r", 0, 0.5, 0.3721], ["Nb", "4v", 0.5, 0.2518, 0.2432], ["Zn", "1f", 0.5, 0.5, 0], ["Sn", "1h", 0.5, 0.5, 0.5], ["Sn", "2q", 0, 0, 0.2498]], "relaxed_in": "r²SCAN", "starting_structure": "a calculated one from the Alexandria database"}, "values": {"sites": {"Sn1": {"isomer_shift_mm_per_s": 1.4, "quadrupole_splitting_mm_per_s": -0.22, "Vzz_1e21_V_per_m2": 2.68, "asymmetry": 0.09, "Vzz_axis": "along c"}, "Sn2": {"isomer_shift_mm_per_s": 1.42, "quadrupole_splitting_mm_per_s": 0.03, "Vzz_1e21_V_per_m2": -0.29, "asymmetry": 0.89, "Vzz_axis": "along b"}}, "mean_isomer_shift_mm_per_s": 1.41}, "ground_state": {"method": "r²SCAN", "program": "dft", "energy_above_hull_meV_per_atom": 35, "magnetic_order": "none"}, "notes_on_the_results": {"notes": ["By Löwdin's projections, Sn1's valence shell holds 1.19 s and 3.02 p electrons, of which the p orbital along the axis of Vzz holds 1.00 electrons, and the two across it 1.01 each on average; Sn2's valence shell holds 1.18 s and 3.01 p electrons, of which the p orbital along the axis of Vzz holds 1.01 electrons, and the two across it 1.00 each on average. These counts move charge from anions to cations, so they compare only between sites with like neighbours, and to about 0.03 electron. In our tests an imbalance of under 0.2 electron followed the gradient poorly. In a few test crystals an s electron was worth about +3.6 mm/s of shift, and a p electron −0.4."]}, "run_times": {"this_property": ["r²SCAN single point with electric field gradients, 2 runs (16 atoms): 15 s (648 k-points) and 21 s (294 k-points) on 16 vCPUs.", "r²SCAN single point (16 atoms, 294 k-points): 27 s on 16 vCPUs (Intel Xeon).", "Together these used 17 vCPU-minutes."]}}